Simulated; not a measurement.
{"formula": "TaCo", "space_group": "Pnma", "property": "Bader charges", "method": {"name": "r²SCAN, with Bader's analysis of the density", "program": "our DFT code", "known_error": "In our tests on over 100 crystals, our DFT code's and VASP's mean charges of an element differed by 0.01 e in the median, and by about 0.3 e at most, in perchlorates, where our DFT code's match a calculation with all the electrons."}, "notes": ["A Bader charge is not an oxidation state: in a salt it's usually smaller, and in an alloy it also counts how the atoms share the space.", "Our own script averages the atoms' charges, and gives any maximum of the density on a bond between two like atoms of a non-metal or metalloid to those atoms.", "Electrons between the atoms, as in an electride, count as an atom's unless the density has a maximum there.", "The values leave out spin–orbit coupling.", "The remaining notes are on the crystal's structure and ground state.", "r²SCAN puts the magnetic metals Cr, Fe and Co too low in energy beside many of their compounds, so one that has been made can seem unstable, most of all where that element is among its competing phases.", "r²SCAN can give a metal moments that are too large, or that the real one lacks, and can choose the wrong order."], "structure": {"cell": {"a": 5.403, "b": 4.128, "c": 5.1}, "sites": [["Ta", "4c", 0.1627, 0.25, 0.1316], ["Co", "4c", 0.06, 0.25, 0.6478]], "relaxed_in": "r²SCAN", "starting_structure": "a calculated one from the Alexandria database"}, "values": {"mean_charges_e": {"Ta": 1.06, "Co": -1.06}, "mean_basin_volumes_Å3": {"Ta": 14.2, "Co": 14.2}}, "ground_state": {"method": "r²SCAN", "program": "our DFT code", "energy_above_hull_meV_per_atom": 69, "magnetic_order": "antiferromagnetic"}, "notes_on_the_results": {"notes": ["The remaining notes are on the crystal's structure and ground state.", "The crystal lies 69 meV per atom above another structure of this formula, one built by analogy with a form of TaIr, in space group Pm-3m."]}, "run_times": {"this_property": ["Our DFT code, r²SCAN single point with Bader charges (8 atoms, 756 k-points, spin-polarised): 68 s on 16 vCPUs (AMD EPYC)."]}}